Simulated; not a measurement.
{"formula": "CaLa2Pd4Ga2", "space_group": "C2/m", "property": "plasma frequency and Fermi velocity", "method": {"name": "r²SCAN", "program": "The DFT code and BoltzTraP2 26.3.1", "known_error": "In our tests on 28 metals, its plasma frequencies missed the measured ones by 13% in the median and were mostly too high, most of all in the magnets Fe and FeSn, at 1.7 and 2.6 times the measured."}, "notes": ["BoltzTraP2 interpolated the bands from 2101 irreducible k-points. The sums over the Fermi surface are at 300 K, without spin–orbit coupling. The plasma frequency is Drude's, unscreened. All electrons are taken to have one mean free path λ, which isn't calculated. Correlations that make electrons heavier are left out."], "structure": {"cell": {"a": 10.402, "b": 4.4, "c": 8.74, "beta": 98.23}, "sites": [["Ca", "2a", 0, 0, 0], ["La", "4i", 0.3819, 0, 0.6241], ["Pd", "4i", 0.0908, 0, 0.6357], ["Pd", "4i", 0.2708, 0, 0.9119], ["Ga", "4i", 0.3131, 0, 0.2124]], "relaxed_in": "r²SCAN", "starting_structure": "a calculated one from the Open Quantum Materials Database"}, "values": {"plasma_frequency_eV": 3.45, "rms_fermi_velocity_1e5_m_per_s": 4.02, "resistivity_times_mean_free_path_1e-16_ohm_m2": 18.2, "lowest_plasma_frequency_eV": 2.6, "highest_plasma_frequency_eV": 4.39, "resistivity_times_mean_free_path_along_best_axis_1e-16_ohm_m2": 12.4, "resistivity_times_mean_free_path_along_worst_axis_1e-16_ohm_m2": 26.8}, "ground_state": {"method": "r²SCAN", "program": "dft", "energy_above_hull_meV_per_atom": 51, "magnetic_order": "none"}, "notes_on_the_results": {"notes": ["The plasma frequency is 4.39 eV along b, 3.12 normal to the ab plane and 2.60 along a, with a root mean square of 3.45. On their own k-mesh, these sums have 0.62 states per eV and atom at the Fermi level.", "The resistivity times λ is 12.4 × 10⁻¹⁶ Ω m² along b, 21.4 along c and 26.8 normal to the bc plane, with a harmonic mean of 18.2."]}, "run_times": {"this_property": ["r²SCAN single point with band energies, 8 runs (9 atoms, 240 k-points): from 15 s (bands at 320 k-points) to 46 s (bands at 319 k-points) on 16 vCPUs, summing to 4.0 min.", "BoltzTraP2, band interpolation and Boltzmann transport, 4 runs (9 atoms, 6 bands): from 3 s (124 irreducible k-points) to 18 s (2,101 irreducible k-points) on 4 vCPUs (Intel Xeon), summing to 29 s.", "Together these used 65 vCPU-minutes."]}}